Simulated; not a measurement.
{"formula": "Cs2AgBiBr6", "space_group": "Fm-3m", "property": "relaxed structure and ground state", "method": {"name": "BEEF-vdW", "program": "VASP 6.6.1", "in_general": "The crystal is relaxed with density functional theory in VASP, a plane-wave PAW code, using BEEF-vdW, a nonlocal van der Waals functional that was trained on molecules, solids and surfaces, with spin. DFT starts from a learned potential's guess (PET-MAD or PET-OMat) where that lies near the starting structure, and from the starting structure too where the guess goes far. A few collinear magnetic orders are tried wherever a moment survives, and the relaxation keeps the starting symmetry unless such an order lowers it. All this is at 0 K, for perfectly ordered crystals, without zero-point energy, spin–orbit coupling or a Hubbard U. VASP gives the energies, forces and stresses, and our own optimiser moves the atoms and the cell, with the stress corrected for the finite cutoff.", "caveats": ["Spin–orbit coupling, which is left out, may narrow or close this gap. In our tests on 266 insulators with bismuth, pooled over methods from PBE and r²SCAN to hybrids and G₀W₀, it took 0.45 eV off the gap in the median, and up to 1.7."]}, "values": {"volume_Å3_per_atom": 39.38, "density_g_per_cm3": 4.48, "formation_energy_eV_per_atom": -1.201, "band_gap_eV": 1.55, "least_direct_gap_eV": 2.4, "magnetic_order": "none"}, "structure": {"cell": {"a": 11.635}, "sites": [["Cs", "8c", 0.25, 0.25, 0.25], ["Ag", "4a", 0, 0, 0], ["Bi", "4b", 0.5, 0.5, 0.5], ["Br", "24e", 0.2505, 0, 0]], "relaxed_in": "BEEF-vdW", "starting_structure": "a calculated one from the Materials Project", "before_relaxation": {"space_group": "Fm-3m", "cell": {"a": 11.488}, "sites": [["Cs", "8c", 0.25, 0.25, 0.25], ["Ag", "4a", 0, 0, 0], ["Bi", "4b", 0.5, 0.5, 0.5], ["Br", "24e", 0.2492, 0, 0]]}}, "notes_on_the_results": {"notes": ["Relaxed Cs₂AgBiBr₆: space group Fm-3m, 10 atoms in the primitive cell, 39.38 Å³ per atom, 4.48 g/cm³", "Neighbours: Cs has 12 Br at 4.11 Å [CsBr₁₂ cuboctahedron]. Ag has 6 Br at 2.91 Å [AgBr₆ octahedron]. Bi has 6 Br at 2.90 Å [BiBr₆ octahedron]. Br has 1 Bi at 2.90 Å, 1 Ag at 2.91 Å (Bi–Br–Ag 180°) and 4 Cs at 4.11 Å.", "Formation energy: −1.201 eV per atom, from bcc Cs (space group Im-3m), fcc Ag (space group Fm-3m), rhombohedral Bi (space group R-3m) and solid Br₂ (space group Cmce).", "Magnetism: no moments survive from a start with parallel spins.", "Band gap (BEEF-vdW): 1.55 eV, indirect, from X to L. The least direct gap is 2.40 eV, at a point near k = (0.65, 0.53, 0.3). Spin–orbit coupling, which is left out, may narrow or close this gap. In our tests on 266 insulators with bismuth, pooled over methods from PBE and r²SCAN to hybrids and G₀W₀, it took 0.45 eV off the gap in the median, and up to 1.7. Here k is in the reciprocal axes of the conventional cell."]}, "run_times": {"this_calculation": ["VASP, BEEF-vdW single point (10 atoms, 16 k-points, spin-polarised, light settings): 55 s on 16 vCPUs (AMD EPYC).", "The learned potential PET-OMat, finite-difference Hessian to precondition DFT's relaxation, 2 runs (10 atoms): 10 to 11 s each on 4 vCPUs (AMD EPYC).", "VASP, BEEF-vdW relaxation, 2 runs (10 atoms): 2.1 min (4×4×4 k-mesh, 3 steps) and 3.3 min (16 k-points, 4 steps) on 16 vCPUs (AMD EPYC).", "VASP, BEEF-vdW single point with band energies (10 atoms, 3×3×3 k-mesh, bands at 83 k-points): 3.8 min on 16 vCPUs (AMD EPYC).", "Together these used 2.7 vCPU-hours."]}}